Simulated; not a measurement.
{"film": "amorphous Ta₃N₅", "gas": "CH₃OH", "bond": "Ta–N", "reaction": "Ta–N + CH₃OH → Ta–OCH₃ + H–N", "method": "Plane-wave PAW DFT in VASP 6.6.1, at Γ, in fixed periodic cells with one molecule and no spin. The learned potential PET-MAD, with D3(BJ), proposed paths from each bond's roomiest sides, chose the bonds that DFT repeats, and chose the optimiser's steps. r²SCAN+rVV10 converged every minimum and saddle on its own forces at 400 eV, and relaxed down both sides of each saddle. Vibrations, and the energies that an outcome or a doubt quotes, are also at those settings. The other energies are single points at those structures, at 600 eV and with harder PAW datasets for most non-metals, in r²SCAN+rVV10, r²SCAN, rev-vdW-DF2 and PBE0-D3(BJ), of which the last three may prefer other structures. The top and the products were also tried as a triplet and with opposed spins, in r²SCAN+rVV10.", "cells": "The film is modelled by 5 periodic cells, with no surface, which were chosen from 8 for a low energy and a wide gap. They were quenched from the melt, with springs to keep hot anions from pairing: 3 by the learned potential NEP89, under 1 GPa, at a median of about 40 K/ps and 2 by the learned potential PET-MAD-S 1.6 at a median of about 300 K/ps. The learned potential PET-MAD-S 1.6 then annealed each briefly and kept whichever of 230 or more local disturbances lowered it, and r²SCAN+rVV10 relaxed it to zero stress. This record uses 3 of them, with their atoms relaxed again in VASP.", "atoms_in_a_cell": {"N": 70, "Ta": 42}, "check_against_measurements": "These reactions missed our check against the literature, which is thin, and covers only H₂O and H₂ at Si–O, Ge–O, Si–Si and Si–N. With zero-point energies, r²SCAN+rVV10's lowest energies of reaction were 0.5 to 1.6 eV under four measured enthalpies, in silica, a sodium silicate and amorphous silicon, with one sign right. That mean error of 1.1 eV, or 530% of their size, misses both our first mark of 35% and the looser 0.3 eV that replaced it. Looking afterwards, we found each measured value between our lowest and typical ones, so these quickly made cells' most strained bonds are probably weaker than those that such measurements see. Only two of three measured orders were right, as H₂ came out harder to free from silicon than from its nitride. Two barriers met their mark of 25% on average, which says little: H₂'s release from silicon was 36% too high, and SiO₂'s typical barrier for H₂O matched a value that a model only extrapolates from the growth of cracks.", "known_errors": "In 14 such reactions of small molecules, all four functionals put the top too low against CCSD(T), by 0.16 to 0.23 eV on average (12 to 18%). So their agreement doesn't bound the error, and a rate may be 10³ to 10⁴ times too high at 25 °C, though tunnelling would raise the true one. Their energies of reaction were 0.03 to 0.05 eV off (4 to 8%). At 26 bonds in films, none of them a sulphide or selenide, our second DFT code agreed in r²SCAN+rVV10 to about 0.01 eV (1 to 2%). So did a 2×2×2 mesh, but for In₂O₃ and silicon's Si–Si, where it was 0.05 to 0.08 eV higher (3 to 13%). The search can miss the molecule's lowest pose near a bond, which leaves a barrier too low. The rest is by the learned potential. In a cell twice as wide, tops moved by 0.05 eV on average (3%) and products by 0.08 eV (13%), mostly down. The choice of random bonds leaves a typical value unsure by about 0.2 eV (11% of a top, and 27% of an energy of reaction), and a lowest value depends on these cells' few most strained bonds. The search is less sure in a film with a metal. In three of six such cases, twice the effort found a top or products 0.3 to 0.4 eV lower (about half the lowest values' mean size). It moved medians by up to 0.4 eV (45% of their mean size) for H₂O, and by up to 1.9 eV (160%) for HBr in Al₂O₃, so a large molecule's typical values in a dense film mean little.", "definitions": "The molecule H–Y splits across one of the film's bonds M–X, to give M–Y and X–H. Here M is Ta, X is N, and Y is the molecule's O. At a metal, Y usually ends among several cations, of which M is only one and needn't be the nearest, so a film's different bonds can give much the same products. Energies over the free gas include the strain of making room in a cell of fixed volume, which a surface would spare, and which can outweigh the bonds' own energies in a dense film or for a large molecule. The molecule reacts alone, inside the film. A second molecule, a surface, a charge or a radical can lower the barrier greatly. Other reactions, as where H goes to an atom that isn't bonded to M, weren't searched, and may be easier or end lower. These products too may lie lower once they have moved further apart. The top is the path's highest saddle, and the barrier counts from the lowest minimum found before it, which is usually the intact molecule near the bond or bound to M. Its way through the film to that minimum isn't included, and may be the slower step. The potential also proposed other forms of the molecule and of the products near the path's two ends, and the ways between those and the path weren't followed. The energy of reaction is that of the products' lowest form found. Where the film relaxed lower once the gas was taken away, energies count from that. Rates are for one bond, by harmonic transition-state theory, with no tunnelling or back reaction. Only the molecule, M, X and X's own H vibrate, none more softly than 60 cm⁻¹. A prefactor goes with the barrier as given, and so holds the zero-point term. The rate at 1 bar is the rate once there times the chance that a molecule is there, in equilibrium with an ideal gas, and free energies have each gas at 1 bar. The film needn't last at these temperatures.", "search": "The cells have 718 such bonds. The potential searched 24 at random, and 24 more whose tops or products were their cell's lowest in a quicker look at the rest. At the random ones it found other bonds reacting too or instead at 9, the molecule splitting at another bond first at 9, products that didn't last at 4, no path at 1 and the molecule falling apart once it was put there at 1. Those counts aren't DFT's.", "summary_eV": {"the lowest top over the free gas": {"r²SCAN+rVV10": 1.06, "r²SCAN": 1.65, "rev-vdW-DF2": 1.31, "PBE0-D3(BJ)": 0.86, "note": "Of the 6 bonds studied, the molecule splits at another bond first at 3 and falls apart with no barrier once it's put there at 1. The lowest start with no barrier lies about 1.3 eV over the free gas, in r²SCAN+rVV10. By the potential, the molecule splits at another bond first at 9 of 24 random bonds, so it may have easier ways to react. M and X stay bonded."}, "the barrier at the bond with the lowest top": {"r²SCAN+rVV10": 0.53, "r²SCAN": 0.52, "rev-vdW-DF2": 0.57, "PBE0-D3(BJ)": 0.59, "note": "Of the 6 bonds studied, the molecule splits at another bond first at 3 and falls apart with no barrier once it's put there at 1. By the potential, the molecule splits at another bond first at 9 of 24 random bonds, so it may have easier ways to react. M and X stay bonded."}, "the lowest energy of reaction": {"r²SCAN+rVV10": -0.11, "r²SCAN": 0.54, "rev-vdW-DF2": -0.1, "PBE0-D3(BJ)": -0.17, "note": "M and X stay bonded."}, "a typical top over the free gas": {"note": "Of the 3 typical bonds studied, the molecule splits at another bond first at 3."}, "a typical barrier": {"note": "None is given at a metal, where it would mostly measure dragging a bound molecule from another cation to a crowded bond."}, "a typical energy of reaction": {"r²SCAN+rVV10": 2.44, "r²SCAN": 3.06, "rev-vdW-DF2": 2.45, "PBE0-D3(BJ)": 2.19, "note": "It's over 3 bonds. The potential found a path of this reaction's own at only 1 of 24 random bonds. M and X stay bonded at 2 of them."}}, "methods_agree_on": {"the sign of the lowest energy of reaction": false, "the sign of a typical energy of reaction": true, "the order of the bonds' tops": true, "the order of their energies of reaction": true}, "bonds": [{"cell": 1, "atoms_M_and_X": [81, 38], "chosen_for": "a low top", "outcome": "The path has one saddle. M and X stay bonded in the products.", "over_the_free_gas_and_the_bare_film_eV": {"before the top": {"r²SCAN+rVV10": 0.54, "r²SCAN": 1.12, "rev-vdW-DF2": 0.74, "PBE0-D3(BJ)": 0.27}, "top": {"r²SCAN+rVV10": 1.13, "r²SCAN": 1.72, "rev-vdW-DF2": 1.3, "PBE0-D3(BJ)": 0.9}, "products": {"r²SCAN+rVV10": 0.34, "r²SCAN": 0.92, "rev-vdW-DF2": 0.57, "PBE0-D3(BJ)": 0.1}}, "barrier_eV": {"r²SCAN+rVV10": 0.59, "r²SCAN": 0.59, "rev-vdW-DF2": 0.56, "PBE0-D3(BJ)": 0.64}, "r²SCAN+rVV10": {"zero-point_energies_to_add_eV": {"before the top": 0.11, "top": 0.0, "products": 0.14}, "top's_imaginary_wavenumber_with_the_rest_of_the_film_held_per_cm": 1281, "bare_film": {"M's_neighbours_Å": "N 1.90, N 2.11, N 2.16, N 2.17, N 2.22, N 2.27", "X's_neighbours_Å": "Ta 1.92, Ta 2.11, Ta 2.17, Ta 2.47", "angles_at_X_from_M_degrees": [95, 119, 148], "distances_Å": {"M–X": 2.11}, "Bader_charges": {"M": 2.6, "X": -1.47}, "gap_at_Γ_eV": {"r²SCAN+rVV10": 1.72, "PBE0-D3(BJ)": 3.08}}, "before the top": {"distances_Å": {"M–X": 2.15, "M–Y": 2.2, "Y–H": 1.04, "X–H": 2.29}, "Bader_charges": {"M": 2.65, "X": -1.48, "Y": -1.23, "H": 0.63}, "Y's_neighbours_Å": "H 1.04, C 1.42, Ta 2.20", "other_bonds_changed": {"made": {"N–Ta": 2}}, "gap_at_Γ_eV": {"r²SCAN+rVV10": 1.34, "PBE0-D3(BJ)": 2.68}}, "top": {"distances_Å": {"M–X": 2.21, "M–Y": 2.25, "Y–H": 1.21, "X–H": 1.36}, "Bader_charges": {"M": 2.63, "X": -1.53, "Y": -1.2, "H": 0.57}, "other_bonds_changed": {"made": {"N–Ta": 1, "Ta–O(Y)": 1}}, "gap_at_Γ_eV": {"r²SCAN+rVV10": 1.42, "PBE0-D3(BJ)": 2.76}}, "products": {"distances_Å": {"M–X": 2.17, "M–Y": 2.17, "Y–H": 2.26, "X–H": 1.03}, "Bader_charges": {"M": 2.66, "X": -1.5, "Y": -1.2, "H": 0.45}, "Y's_neighbours_Å": "C 1.42, Ta 2.15, Ta 2.17", "other_bonds_changed": {"made": {"N–Ta": 2, "Ta–O(Y)": 1}}, "gap_at_Γ_eV": {"r²SCAN+rVV10": 1.39, "PBE0-D3(BJ)": 2.73}}, "atoms_about_M_at_the_top_Å": "Ta(M) 0.00 0.00 0.00; N -0.96 1.29 1.03; N 1.73 0.65 1.03; N 0.98 -1.89 -0.13; N -1.78 -1.09 0.46; N(X) -1.29 -0.02 -1.79; H(H) -0.58 1.14 -1.81; O(Y) 0.25 1.84 -1.28; N 1.57 0.02 -2.09; N -0.20 -0.99 2.54; C -0.20 3.10 -0.77; H -1.16 2.96 -0.32; Ta -3.17 0.24 -0.61; H 0.51 3.41 0.00; Ta -1.51 -1.72 -2.73; Ta 2.45 1.79 -2.27; N -2.76 1.95 -1.87; N -3.41 -1.77 -1.40; H -0.26 3.81 -1.57; N -0.75 0.78 -4.31; Ta -2.63 1.05 -3.67; N 1.79 3.67 -2.34; N -2.84 -1.10 -4.00", "rates": {"25 °C": {"log10_prefactor_per_s": 14.4, "log10_rate_once_there_per_s": 4.4, "log10_rate_at_1_bar_per_s": -16.3, "its_range_over_the_methods": [-26.2, -12.5], "free_energy_of_reaction_eV": 1.06}, "400 °C": {"log10_prefactor_per_s": 13.8, "log10_rate_once_there_per_s": 9.3, "log10_rate_at_1_bar_per_s": -5.7, "its_range_over_the_methods": [-10.1, -4.0], "free_energy_of_reaction_eV": 1.84}, "900 °C": {"log10_prefactor_per_s": 13.6, "log10_rate_once_there_per_s": 11.0, "log10_rate_at_1_bar_per_s": -1.9, "its_range_over_the_methods": [-4.4, -0.9], "free_energy_of_reaction_eV": 2.84}}}}, {"cell": 1, "atoms_M_and_X": [95, 68], "chosen_for": "a low top", "outcome": "The path has one saddle. The barrier counts from another minimum of the molecule's, which lies 0.39 eV under the path's start. The molecule rests on another atom than M, and the barrier includes its move from there, where it may split more easily. M and X stay bonded in the products.", "over_the_free_gas_and_the_bare_film_eV": {"before the top": {"r²SCAN+rVV10": 0.54, "r²SCAN": 1.12, "rev-vdW-DF2": 0.74, "PBE0-D3(BJ)": 0.27}, "top": {"r²SCAN+rVV10": 1.06, "r²SCAN": 1.65, "rev-vdW-DF2": 1.31, "PBE0-D3(BJ)": 0.86}, "products": {"r²SCAN+rVV10": 0.52, "r²SCAN": 1.12, "rev-vdW-DF2": 0.76, "PBE0-D3(BJ)": 0.35}}, "barrier_eV": {"r²SCAN+rVV10": 0.53, "r²SCAN": 0.52, "rev-vdW-DF2": 0.57, "PBE0-D3(BJ)": 0.59}, "r²SCAN+rVV10": {"zero-point_energies_to_add_eV": {"before the top": 0.1, "top": 0.0, "products": 0.1}, "top's_imaginary_wavenumber_with_the_rest_of_the_film_held_per_cm": 759, "bare_film": {"M's_neighbours_Å": "N 1.90, N 1.98, N 1.98, N 2.09, N 2.17", "X's_neighbours_Å": "Ta 1.98, Ta 2.01, Ta 2.06", "angles_at_X_from_M_degrees": [95, 159], "distances_Å": {"M–X": 1.98}, "Bader_charges": {"M": 2.49, "X": -1.54}, "gap_at_Γ_eV": {"r²SCAN+rVV10": 1.72, "PBE0-D3(BJ)": 3.08}}, "before the top": {"distances_Å": {"M–X": 2.0, "M–Y": 4.85, "Y–H": 1.04, "X–H": 4.84}, "Bader_charges": {"M": 2.48, "X": -1.55, "Y": -1.23, "H": 0.63}, "Y's_neighbours_Å": "H 1.04, C 1.42, Ta 2.20", "other_bonds_changed": {"made": {"N–Ta": 2, "Ta–O(Y)": 1}}, "gap_at_Γ_eV": {"r²SCAN+rVV10": 1.34, "PBE0-D3(BJ)": 2.69}}, "top": {"distances_Å": {"M–X": 2.04, "M–Y": 2.69, "Y–H": 1.25, "X–H": 1.24}, "Bader_charges": {"M": 2.53, "X": -1.6, "Y": -1.21, "H": 0.55}, "other_bonds_changed": {"made": {"Ta–O(Y)": 1}}, "gap_at_Γ_eV": {"r²SCAN+rVV10": 1.58, "PBE0-D3(BJ)": 2.95}}, "products": {"distances_Å": {"M–X": 2.17, "M–Y": 2.06, "Y–H": 3.62, "X–H": 1.04}, "Bader_charges": {"M": 2.65, "X": -1.54, "Y": -1.21, "H": 0.44}, "Y's_neighbours_Å": "C 1.43, Ta 2.06, Ta 2.57, Ta 2.70", "gap_at_Γ_eV": {"r²SCAN+rVV10": 1.6, "PBE0-D3(BJ)": 2.96}}, "atoms_about_M_at_the_top_Å": "Ta(M) 0.00 0.00 0.00; N 1.55 1.05 0.25; N -0.35 -0.28 1.91; N(X) 0.43 -2.00 -0.03; N -0.49 0.34 -1.98; N -1.02 1.87 0.14; H(H) -0.77 -2.12 -0.33; O(Y) -1.93 -1.77 -0.62; Ta 0.78 2.86 -0.38; Ta -0.07 -2.26 2.04; C -1.88 -1.99 -2.03; H -0.90 -2.38 -2.27; H -2.04 -1.06 -2.55; N -3.36 -1.44 1.60; Ta 1.53 -3.70 -0.26; Ta -4.16 -0.19 0.26; N -1.50 -3.58 1.55; N 1.23 -3.88 1.78; H -2.60 -2.73 -2.37; Ta -3.38 -3.15 0.41; N -4.49 -1.83 -0.88; N 0.13 -4.89 -0.66; N -2.51 -4.29 -0.96", "rates": {"25 °C": {"log10_prefactor_per_s": 14.6, "log10_rate_once_there_per_s": 5.8, "log10_rate_at_1_bar_per_s": -14.9, "its_range_over_the_methods": [-24.7, -11.5], "free_energy_of_reaction_eV": 1.2}, "400 °C": {"log10_prefactor_per_s": 13.9, "log10_rate_once_there_per_s": 10.0, "log10_rate_at_1_bar_per_s": -5.0, "its_range_over_the_methods": [-9.3, -3.5], "free_energy_of_reaction_eV": 1.95}, "900 °C": {"log10_prefactor_per_s": 13.7, "log10_rate_once_there_per_s": 11.5, "log10_rate_at_1_bar_per_s": -1.4, "its_range_over_the_methods": [-3.9, -0.5], "free_energy_of_reaction_eV": 2.91}}}}, {"cell": 2, "atoms_M_and_X": [88, 25], "chosen_for": "being typical", "outcome": "By the potential, the molecule splits at another bond first, so only these products are given, as DFT relaxed them from the potential's. M and X stay bonded in the products.", "over_the_free_gas_and_the_bare_film_eV": {"products": {"r²SCAN+rVV10": 1.0, "r²SCAN": 1.66, "rev-vdW-DF2": 0.96, "PBE0-D3(BJ)": 0.93}}, "r²SCAN+rVV10": {"zero-point_energies_to_add_eV": {"products": 0.12}, "bare_film": {"M's_neighbours_Å": "N 1.91, N 1.98, N 2.04, N 2.05, N 2.23, N 2.34", "X's_neighbours_Å": "Ta 2.04, Ta 2.06, Ta 2.09, Ta 2.12", "angles_at_X_from_M_degrees": [99, 112, 127], "distances_Å": {"M–X": 2.04}, "Bader_charges": {"M": 2.51, "X": -1.64}, "gap_at_Γ_eV": {"r²SCAN+rVV10": 1.62, "PBE0-D3(BJ)": 2.97}}, "products": {"distances_Å": {"M–X": 2.13, "M–Y": 2.17, "Y–H": 3.16, "X–H": 1.05}, "Bader_charges": {"M": 2.53, "X": -1.59, "Y": -1.22, "H": 0.44}, "Y's_neighbours_Å": "C 1.41, Ta 2.05, Ta 2.17", "other_bonds_changed": {"made": {"N–Ta": 2, "Ta–O(Y)": 1}, "parted": {"N–Ta": 1}}, "gap_at_Γ_eV": {"r²SCAN+rVV10": 1.61, "PBE0-D3(BJ)": 2.97}}, "atoms_about_M_in_the_products_Å": "Ta(M) 0.00 0.00 0.00; N 0.06 0.15 1.92; N -0.81 -1.82 0.02; N -1.87 0.74 0.29; N(X) 0.56 1.57 -1.32; O(Y) 2.05 0.56 0.42; H(H) -0.39 1.93 -1.04; N 1.40 -0.91 -1.56; N -1.28 -0.27 -2.29; Ta 0.78 -2.70 -0.80; C 2.84 0.28 1.56; Ta 1.05 0.51 -3.04; Ta 2.33 2.43 -0.39; H 2.35 0.68 2.44; H 2.93 -0.79 1.71; N -1.97 2.64 -1.80; N 0.87 3.87 -0.73; Ta 3.55 -0.67 -1.81; Ta -2.18 1.13 -3.27; H 3.84 0.68 1.41; N 2.74 2.88 1.43; N 3.83 1.18 -1.39; Ta -0.31 3.49 -2.46; N -0.42 2.11 -3.98", "rates": {"25 °C": {"free_energy_of_reaction_eV": 1.71}, "400 °C": {"free_energy_of_reaction_eV": 2.5}, "900 °C": {"free_energy_of_reaction_eV": 3.5}}}}, {"cell": 2, "atoms_M_and_X": [88, 45], "chosen_for": "low products", "outcome": "Once put beside the bond, the molecule falls apart with no barrier. It was let go from a structure that the potential had relaxed with the molecule held together, which is no minimum, and which r²SCAN+rVV10 at 400 eV puts about 1.3 eV over the free gas. M and X stay bonded in the products.", "over_the_free_gas_and_the_bare_film_eV": {"products": {"r²SCAN+rVV10": -0.11, "r²SCAN": 0.54, "rev-vdW-DF2": -0.1, "PBE0-D3(BJ)": -0.17}}, "r²SCAN+rVV10": {"zero-point_energies_to_add_eV": {"products": 0.13}, "bare_film": {"M's_neighbours_Å": "N 1.91, N 1.98, N 2.04, N 2.05, N 2.23, N 2.34", "X's_neighbours_Å": "Ta 1.91, Ta 2.06, Ta 2.15", "angles_at_X_from_M_degrees": [95, 112], "distances_Å": {"M–X": 1.91}, "Bader_charges": {"M": 2.51, "X": -1.52}, "gap_at_Γ_eV": {"r²SCAN+rVV10": 1.62, "PBE0-D3(BJ)": 2.97}}, "products": {"distances_Å": {"M–X": 2.01, "M–Y": 2.19, "Y–H": 2.28, "X–H": 1.02}, "Bader_charges": {"M": 2.59, "X": -1.51, "Y": -1.23, "H": 0.46}, "Y's_neighbours_Å": "C 1.41, Ta 2.06, Ta 2.19", "other_bonds_changed": {"made": {"N–Ta": 1, "Ta–O(Y)": 1}}, "gap_at_Γ_eV": {"r²SCAN+rVV10": 1.53, "PBE0-D3(BJ)": 2.88}}, "atoms_about_M_in_the_products_Å": "Ta(M) 0.00 0.00 0.00; N(X) 0.14 0.20 1.99; N 0.64 1.51 -1.20; N -0.76 -1.89 0.30; N -1.97 0.52 0.50; O(Y) 2.10 0.35 0.53; N 1.34 -1.05 -1.44; N -1.32 -0.41 -2.02; H(H) 0.89 0.73 2.42; Ta 0.80 -2.80 -0.55; Ta -1.59 1.39 2.33; Ta 2.37 2.25 -0.20; Ta 0.40 -1.85 2.71; C 2.94 0.04 1.62; H 2.96 -1.03 1.78; H 2.57 0.46 2.56; N -0.57 3.10 2.25; Ta 3.53 -0.83 -1.70; N 3.82 1.01 -1.26; N 2.77 2.67 1.64; H 3.94 0.40 1.43; N -1.59 0.44 4.09; N 1.03 -0.72 4.23; N 1.23 2.05 4.25; Ta -0.11 1.00 5.23", "rates": {"25 °C": {"free_energy_of_reaction_eV": 0.6}, "400 °C": {"free_energy_of_reaction_eV": 1.39}, "900 °C": {"free_energy_of_reaction_eV": 2.39}}}}, {"cell": 2, "atoms_M_and_X": [101, 4], "chosen_for": "being typical", "outcome": "By the potential, the molecule splits at another bond first, so only these products are given, as DFT relaxed them from the potential's.", "over_the_free_gas_and_the_bare_film_eV": {"products": {"r²SCAN+rVV10": 3.83, "r²SCAN": 4.43, "rev-vdW-DF2": 3.84, "PBE0-D3(BJ)": 3.42}}, "r²SCAN+rVV10": {"zero-point_energies_to_add_eV": {"products": 0.14}, "bare_film": {"M's_neighbours_Å": "N 1.98, N 2.00, N 2.01, N 2.12, N 2.20, N 2.52", "X's_neighbours_Å": "Ta 2.05, Ta 2.08, Ta 2.19, Ta 2.20", "angles_at_X_from_M_degrees": [97, 112, 122], "distances_Å": {"M–X": 2.2}, "Bader_charges": {"M": 2.64, "X": -1.58}, "gap_at_Γ_eV": {"r²SCAN+rVV10": 1.62, "PBE0-D3(BJ)": 2.97}}, "products": {"distances_Å": {"M–X": 3.46, "M–Y": 2.08, "Y–H": 3.08, "X–H": 1.03}, "Bader_charges": {"M": 2.65, "X": -1.46, "Y": -1.18, "H": 0.44}, "Y's_neighbours_Å": "C 1.40, Ta 2.08, Ta 2.17", "other_bonds_changed": {"made": {"N–Ta(M)": 1, "N–Ta": 2, "Ta–O(Y)": 1, "Ta(M)–C": 1}, "parted": {"N–Ta": 1, "N–Ta(M)": 1}}, "gap_at_Γ_eV": {"r²SCAN+rVV10": 1.36, "PBE0-D3(BJ)": 2.69}}, "atoms_about_M_in_the_products_Å": "Ta(M) 0.00 0.00 0.00; N -0.43 -0.62 -1.79; N -0.49 1.91 0.28; N -1.90 -0.57 0.54; O(Y) 0.41 -2.04 0.09; H 1.82 -0.81 -0.87; N 1.47 -0.20 1.59; N 1.97 1.32 -0.74; C 1.66 -1.83 -0.50; H(H) -1.12 -0.62 2.36; H 2.46 -2.06 0.18; H 1.78 -2.41 -1.42; Ta -0.46 -2.96 -1.67; N(X) -0.75 -0.62 3.32; N -2.24 -2.51 -1.20; N -0.97 -2.96 1.86; Ta 1.43 -0.51 3.53; Ta -3.55 0.16 1.47; N -2.50 1.42 2.57; N 1.27 -2.79 3.03; N 0.45 -4.43 -0.31; Ta -1.21 1.26 4.22; N 1.10 1.26 4.31; Ta -0.54 -2.58 3.94; Ta 0.58 -4.43 1.73; N 0.63 -1.61 5.26; N -2.95 0.05 4.81", "rates": {"25 °C": {"free_energy_of_reaction_eV": 4.56}, "400 °C": {"free_energy_of_reaction_eV": 5.36}, "900 °C": {"free_energy_of_reaction_eV": 6.39}}}}, {"cell": 3, "atoms_M_and_X": [111, 45], "chosen_for": "being typical", "outcome": "By the potential, the molecule splits at another bond first, so only these products are given, as DFT relaxed them from the potential's. M and X stay bonded in the products.", "over_the_free_gas_and_the_bare_film_eV": {"products": {"r²SCAN+rVV10": 2.49, "r²SCAN": 3.1, "rev-vdW-DF2": 2.54, "PBE0-D3(BJ)": 2.22}}, "r²SCAN+rVV10": {"zero-point_energies_to_add_eV": {"products": 0.09}, "bare_film": {"M's_neighbours_Å": "N 1.92, N 1.96, N 2.01, N 2.09, N 2.10", "X's_neighbours_Å": "Ta 1.98, Ta 2.09, Ta 2.12, Ta 2.16", "angles_at_X_from_M_degrees": [97, 99, 148], "distances_Å": {"M–X": 2.09}, "Bader_charges": {"M": 2.53, "X": -1.6}, "gap_at_Γ_eV": {"r²SCAN+rVV10": 1.68, "PBE0-D3(BJ)": 3.05}}, "products": {"distances_Å": {"M–X": 2.24, "M–Y": 2.03, "Y–H": 1.5, "X–H": 1.07}, "Bader_charges": {"M": 2.58, "X": -1.63, "Y": -1.2, "H": 0.51}, "Y's_neighbours_Å": "C 1.36, Ta 2.03", "other_bonds_changed": {"made": {"N–Ta": 3, "Ta–C": 1}, "parted": {"N–Ta": 2}}, "gap_at_Γ_eV": {"r²SCAN+rVV10": 1.62, "PBE0-D3(BJ)": 2.98}}, "atoms_about_M_in_the_products_Å": "Ta(M) 0.00 0.00 0.00; N 0.45 -1.05 1.56; N 0.93 -1.33 -1.11; N 1.30 1.42 0.42; O(Y) -1.24 -0.18 -1.59; H(H) -1.67 1.10 -0.93; N(X) -1.18 1.87 -0.38; N -2.00 -0.16 1.04; H -1.80 -1.92 -0.61; C -1.66 -1.48 -1.60; H -0.88 -2.15 -2.04; Ta 0.37 3.16 0.42; Ta -2.47 1.91 1.36; H -2.61 -1.47 -2.16; N -0.69 3.03 2.06; Ta -2.01 3.10 -1.81; N -1.37 -0.77 -4.14; N -0.28 4.36 -1.02; N -3.14 1.70 -2.75; N -3.54 2.78 -0.17; Ta -1.88 1.03 -4.25", "rates": {"25 °C": {"free_energy_of_reaction_eV": 3.18}, "400 °C": {"free_energy_of_reaction_eV": 3.98}, "900 °C": {"free_energy_of_reaction_eV": 5.02}}}}], "run_times": ["r²SCAN+rVV10 relaxation of the film alone, in VASP, 3 runs (112 atoms): 707 to 14,136 s each on 16 vCPUs (AMD EPYC, Intel Xeon).", "a search for the reaction's paths with the learned potential PET-MAD and D3(BJ), 3 runs (118 atoms): 5,298 to 6,489 s each on 8 vCPUs (AMD EPYC, Intel Xeon).", "r²SCAN+rVV10 search for the saddle and its two sides, in VASP, with the learned potential PET-MAD choosing the steps, 3 runs (118 atoms): 1,382 to 4,864 s each on 16 vCPUs (AMD EPYC).", "r²SCAN+rVV10 relaxation of the products, in VASP, with the learned potential PET-MAD choosing the steps, 6 runs (118 atoms): 536 to 1,604 s each on 16 vCPUs (AMD EPYC, Intel Xeon).", "single points in r²SCAN+rVV10, then rev-vdW-DF2, then r²SCAN, then PBE0-D3(BJ), in VASP, 14 runs (6 to 118 atoms): 226 to 8,445 s each on 16 vCPUs (AMD EPYC, Intel Xeon).", "r²SCAN+rVV10 vibrations of the reacting atoms, by finite differences, in VASP, 16 runs (112 to 118 atoms): 1,280 to 6,336 s each on 16 vCPUs (AMD EPYC, Intel Xeon).", "r²SCAN+rVV10 single points with no spin, opposed spins and as a triplet, in VASP, 8 runs (118 atoms): 1,250 to 3,065 s each on 16 vCPUs (AMD EPYC, Intel Xeon).", "r²SCAN+rVV10 relaxation of the film once the gas is taken out, in VASP, with the learned potential PET-MAD choosing the steps, 6 runs (112 atoms): 1,397 to 3,355 s each on 16 vCPUs (AMD EPYC, Intel Xeon).", "r²SCAN+rVV10 relaxation and vibrations of the free gas, in VASP (6 atoms): 964 s on 16 vCPUs (AMD EPYC)."]}